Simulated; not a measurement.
{"formula": "MoSeS", "space_group": "P-3m1", "property": "point defect", "of": {"defect": "F on S's site"}, "method": {"name": "HSE06 supercell at one k-point, with the atoms held where r²SCAN+rVV10 left them after a search in PBEsol, and corrected for its size", "program": "VASP 6.6.1, with our DFT code for the band gap and the permittivities, and pydefect 0.10.1 for the correction"}, "notes": ["Charges from +1 to −1 were calculated, in a supercell of 54 atoms whose images lie 9.7 Å apart. There, at one mean-value k-point, away from Γ, VASP relaxed eleven defect structures with PBEsol, and then, with r²SCAN+rVV10, the best at each charge that the defect held. A relaxation stops, often at its first step in the second functional, once it is predicted to gain under 4 meV more in the first or 8 meV in the second, and that gain is counted. One that runs out of steps may have up to 50 meV left. The size correction (after Kumagai and Oba) uses a static permittivity of 6.3 to 15.8 by axis.", "Only the nearest neighbours are listed, so longer bonds may be left out."], "caution": "The crystal's structure or ground state is in some doubt; see the notes after the results.", "values": {"host_band_gap_eV": 1.26, "stable_charges": [1, 0], "transition_levels": [{"charges": "+1/0", "above_valence_band_eV": 0.48, "below_conduction_band_eV": 0.79}]}, "structure": {"cell": {"a": 3.238, "c": 12.775}, "sites": [["Mo", "2d", "1/3", "2/3", 0.2401], ["Se", "2d", "1/3", "2/3", 0.6276], ["S", "2d", "1/3", "2/3", 0.8791]], "relaxed_in": "r²SCAN+rVV10", "starting_structure": "a calculated one from the Open Quantum Materials Database"}, "ground_state": {"method": "r²SCAN+rVV10", "program": "our DFT code", "energy_above_hull_meV_per_atom": 10, "magnetic_order": "none"}, "notes_on_the_results": {"notes": ["VASP then ran HSE06 on four of the defect's structures and on the perfect cell, with the atoms held. Those are the states that were stable in r²SCAN or might become so, and the hybrid hasn't tested any other charge. The valence-band top is the perfect cell's highest level, moved by r²SCAN's step from its k-point to the true top, and the gap of 1.3 eV is HSE06's by our DFT code.", "As the Fermi level rises through the gap, the defect's charge goes from +1 to 0. (+1/0) lies 0.48 eV above the valence-band top and 0.79 eV below the conduction-band bottom. No negative state was found to be stable in the gap (though the crossing (0/−1) lies only 0.21 eV inside the conduction band).", "Counting from the valence-band top, the study from r²SCAN+rVV10's energies, in the same gap, has (+1/0) at 0.58 eV.", "At a charge of +1, it has 3 Mo at 2.23 Å, where S had 3 Mo at 2.41 Å, and lies 0.3 Å off the site. At a charge of 0, with one unpaired electron and 76% of the atoms' spin on one Mo, it has 2 Mo at 2.16 Å, where S had 3 Mo at 2.41 Å (of which 1 Mo is now 2.72 Å away), and lies 0.4 Å off the site.", "The remaining notes are on the crystal's structure and ground state.", "At its size, the gap in r²SCAN+rVV10 is typically 20 to 40% too narrow, by our tests, and can be under half the real one."], "on_the_method": {"known_error": "Twenty donors' levels were 0.13 eV from measured ones on average, but the eight deeper than 0.1 eV were 0.3 off and the worst 1.2."}}, "run_times": {"this_property": ["Our DFT code, r²SCAN single point, 2 runs (6 atoms): 5 s (98 k-points) and 9 s (432 k-points) on 4 vCPUs.", "Our DFT code, r²SCAN single point with band energies, 3 runs (6 atoms, 225 k-points): from 5 s (bands at 21 k-points) to 13 s (bands at 179 k-points) on 4 vCPUs (AMD EPYC), summing to 26 s.", "Our DFT code, HSE06 single point with band energies (6 atoms, 225 k-points, bands at 1 k-point): 59 s on 16 vCPUs (AMD EPYC).", "Our DFT code, HSE06 single point (6 atoms, 225 k-points): 38 s on 16 vCPUs (AMD EPYC).", "Our DFT code, r²SCAN single point with band energies (6 atoms, 225 k-points, bands at 4 k-points): 6 s on 4 vCPUs (AMD EPYC).", "Our DFT code, r²SCAN DFPT Γ-point phonons, permittivity and Born charges with their ground state (6 atoms, 225 k-points, further k-points of its own for the field's response): 25 s on 16 vCPUs (AMD EPYC).", "pydefect, finite-size charge corrections, 16 runs: 2 to 3 s each on 4 vCPUs, summing to 35 s.", "Its runs, timed or not, include those on the perfect crystal, and the semilocal search for the defect's structures."]}}